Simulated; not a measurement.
{"formula": "Cs3Tb2US6", "space_group": "C2/m", "property": "band gap", "method": {"name": "HSE06, without phonons or spin–orbit coupling", "program": "our DFT code", "known_error": "We have no test on such magnets, and in our tests on four magnetic dioxides of actinides HSE06 missed the measured gap by 0.3 eV on average."}, "notes": ["The least direct gap is taken within one spin.", "HSE06's band edges were sought on its k-mesh, at points where the ground state's bands lie at or near their edges, and where its own levels pointed to a narrower gap. So a place that symmetry doesn't fix is usually taken from those bands, and is only rough.", "Real 4f levels can lie within the gap, and absorb light below it.", "HSE06 with spin–orbit coupling isn't set up here for magnets.", "Spin–orbit coupling, which is left out, splits a partly filled f shell, and may change this gap markedly.", "Coordinates of k are in the reciprocal axes of the conventional cell.", "The remaining notes are on the crystal's structure and ground state.", "Tb is calculated as trivalent, with its 4f electrons held in the core, so their moment and levels are left out. Its PAW file is pslibrary's, regenerated with an added f projector that was set by agreement with VASP.", "A partly filled 5f shell has several states in r²SCAN, and a calculation can end in one that is up to 0.1 eV per atom above the lowest, with another gap and another ranking of the magnetic orders.", "The ground state's moments on uranium are the spins alone, without the orbital moments that spin–orbit coupling brings. The real moments on uranium, and their order, may be quite different, or they may vanish.", "r²SCAN puts the filled 5f levels of uranium too high and the empty ones too low, which can close a gap, and then makes its magnetic order unreliable.", "The ground state's values with spin–orbit coupling are our DFT code's without it, plus the changes that VASP finds in r²SCAN, since our DFT code can't add it with our PAW files that hold 4f electrons in the core.", "r²SCAN+rVV10 can give a metal moments that are too large, or that the real one lacks, and can choose the wrong order."], "caution": "The crystal's structure or ground state is in some doubt; see the notes after the results.", "structure": {"cell": {"a": 7.121, "b": 12.334, "c": 8.377, "beta": 106.46}, "sites": [["Cs", "2a", 0, 0, 0], ["Cs", "4g", 0, 0.3335, 0], ["Tb", "4h", 0, 0.1667, 0.5], ["U", "2d", 0, 0.5, 0.5], ["S", "4i", 0.2226, 0, 0.6846], ["S", "8j", 0.2311, 0.3306, 0.6848]], "relaxed_in": "r²SCAN+rVV10", "starting_structure": "a calculated one from the Alexandria database"}, "values": {"band_gap_eV": 0.75, "gap_type": "indirect", "valence_top_at": "near k = (0.33, 1, −0.38)", "conduction_bottom_at": "zone-boundary point k = (0, 1, 0)", "least_direct_gap_eV": 0.8, "least_direct_gap_at": "zone-boundary point k = (0, 1, 0)", "band_gap_with_spin_orbit_eV": null}, "ground_state": {"method": "r²SCAN+rVV10", "program": "our DFT code", "energy_above_hull_meV_per_atom": 6, "band_gap_eV": 0.0, "band_gap_with_spin_orbit_eV": 0.0, "magnetic_order_without_4f_moments": "ferromagnetic", "kind_of_order_is_decided_in_this_method": false}, "notes_on_the_results": {"notes": ["Both edges belong to the majority spin.", "The structure was relaxed as a metal's, since r²SCAN+rVV10 leaves it no gap.", "The remaining notes are on the crystal's structure and ground state.", "The magnetic order is undecided, since the lowest states are too close to rank with confidence.", "The ground state's bands, in r²SCAN+rVV10, touch or overlap only slightly, and that functional can close a real gap."]}, "run_times": {"this_property": ["Our DFT code, HSE06 single point with band energies, 2 runs (12 atoms, 48 k-points, spin-polarised): 11 min (bands at 6 k-points) and 28 min (bands at 5 k-points) on 16 vCPUs (Intel Xeon).", "Our DFT code, HSE06 single point with band energies (12 atoms, 48 k-points, bands at 6 k-points, spin-polarised): 6.2 min on 32 vCPUs (AMD EPYC).", "Our DFT code, PBEsol+U single point, 2 runs (12 atoms, 8 k-points, spin-polarised): 7 to 46 s each on 4 vCPUs (AMD EPYC).", "Our DFT code, PBEsol+U search for the lowest filling of the orbitals (12 atoms, 8 k-points, spin-polarised, light settings): 50 s on 4 vCPUs (AMD EPYC).", "Together these used 14 vCPU-hours."]}}